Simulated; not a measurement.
{"formula": "C21H12", "space_group": "R3c", "property": "refractive index and optical absorption", "method": {"name": "r²SCAN+rVV10 by independent particles, moved to HSE06's gap, without excitons, local fields, phonons or spin–orbit coupling", "program": "dft", "known_error": "In our tests on three crystals of molecules or rare-gas atoms the refractive index was 6 to 9% too high, partly because their relaxed cells are denser than the measured ones."}, "notes": ["Local fields, which are strong in a molecule or a molecular ion, would lower the index most along its bonds, and can halve the birefringence.", "The onsets rest on HSE06's gap, which is too narrow in such crystals, and leave out excitons, which lower a real edge and so take back much of that error, or reverse it. In our two tests, that gap lay 0.3 and 0.4 eV above the measured edge of absorption.", "Coordinates of k are in the reciprocal axes of the conventional cell.", "The remaining notes are on the crystal's structure and ground state.", "In a crystal of molecules, the gap in r²SCAN+rVV10 was typically 35 to 45% narrower than by G₀W₀ in our tests."], "values": {"refractive_index_at_long_wavelengths": 2.03, "electronic_permittivity": 4.11, "refractive_index_at_589_nm": 2.14, "refractive_index_at_589_nm_by_polarisation": {"across c": 2.31, "along c": 1.75}, "birefringence_at_long_wavelengths": 0.462, "birefringence_at_589_nm": 0.563, "abbe_number": 12, "onset_of_direct_absorption_at_1_per_μm_eV": 3.61, "onset_above_band_gap_eV": 0.01, "onset_of_direct_absorption_at_10_per_μm_eV": 4.1, "direct_absorption_at_589_nm_per_μm": 0, "efficiency_of_an_ideal_solar_cell_0.5_μm_thick_by_direct_absorption_percent": 0.8}, "structure": {"cell": {"a": 16.435, "c": 7.479}, "sites": [["C", "18b", 0.0098, 0.2037, 0], ["C", "18b", 0.0401, 0.223, 0.5275], ["C", "18b", 0.0449, 0.0984, 0.3787], ["C", "18b", 0.0916, 0.1857, 0.9619], ["C", "18b", 0.0985, 0.0464, 0.8787], ["C", "18b", 0.1638, 0.4371, 0.1937], ["C", "18b", 0.1853, 0.0778, 0.9609], ["H", "18b", 0.0102, 0.2243, 0.1393], ["H", "18b", 0.0137, 0.2605, 0.9165], ["H", "18b", 0.0442, 0.4506, 0.266], ["H", "18b", 0.1351, 0.371, 0.2658]], "relaxed_in": "r²SCAN+rVV10", "starting_structure": "a measured one from the Crystallography Open Database"}, "ground_state": {"method": "r²SCAN+rVV10", "program": "dft", "energy_above_hull_meV_per_atom": 208, "magnetic_order": "none"}, "notes_on_the_results": {"notes": ["Every transition is moved up by 0.62 eV, which makes the least direct gap 3.61 eV, as in HSE06. That is also its band gap, to within 0.02 eV.", "The transition across r²SCAN+rVV10's least direct gap, at a point near k = (0.25, 0.25, 0), is weak: its Kane energy 2|p|²/m is 0.08 eV, as a mean over polarisations (0.01 across c and 0.23 along c). That is summed over the 2 transitions within about 0.03 eV of the lowest. The first transition at that point whose mean Kane energy is 1 eV or more lies 0.56 eV higher.", "Some polarisation reaches 1 per μm at 3.61 eV, and at 3.99 eV all of them do, a spread of 0.38 eV. By axis, it is first reached at 3.99 eV across c and 3.61 eV along c.", "Up to 11 eV, the mean ε₂, smoothed by 0.1 eV, has peaks of 22 at 4.2 eV, 8.4 at 5.8 eV and 1.8 at 7.3 eV."]}, "run_times": {"this_property": ["HSE06 single point with band energies (66 atoms, 3×3×3 k-mesh, bands at 4 k-points): 54 s on 16 vCPUs (AMD EPYC).", "r²SCAN+rVV10 single point with independent-particle optics (66 atoms, 32 k-points, 245 bands, k·p interpolation between the k-points): 32 s on 16 vCPUs (AMD EPYC).", "r²SCAN+rVV10 single point with independent-particle optics (66 atoms, 32 k-points, 1 k-point for the optics, 90 empty bands): 25 s on 16 vCPUs (AMD EPYC).", "Together these used 30 vCPU-minutes."]}}